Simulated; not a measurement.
{"formula": "Tl2Hg3Te4", "space_group": "C2/c", "property": "relaxed structure and ground state", "method": {"name": "r²SCAN+D4", "program": "dft", "in_general": "The crystal is relaxed with density functional theory in a plane-wave PAW code, using r²SCAN+D4, with spin. That is r²SCAN, a meta-GGA functional, with the D4 correction for dispersion forces. DFT starts from a learned potential's guess (PET-MAD or PET-OMat) where that lies near the starting structure, and from the starting structure too where the guess goes far. A few collinear magnetic orders are tried wherever a moment survives, and the relaxation keeps the starting symmetry unless such an order lowers it. All this is at 0 K, for perfectly ordered crystals, without zero-point energy, spin–orbit coupling or a Hubbard U. D4 adds an attraction between pairs of atoms, whose strength goes by their elements, their numbers of neighbours and their estimated charges, and a term for triples. For many elements the pairs' strength can change abruptly with the number of neighbours, which put steps of up to 40 meV per atom in the energies of their measured crystals as we scaled the cells. Such steps turned up with Be, Na, Mg, K, Ca, Cr, Mn, Fe, Co, Ni, Rb, Sr, Tc, Ru, Pd, In, Sn, Cs, Ba, Eu, Re, Os, Tl and Pb, though seldom with some of them. Smaller ones, of up to about 7 meV per atom, also turned up with some of the other elements, most often Mo and W.", "caveats": ["Spin–orbit coupling, which is left out, may narrow this gap. In our tests on 202 insulators with thallium, pooled over methods from PBE and r²SCAN to hybrids and G₀W₀, it took 0.15 eV off the gap in the median, and up to 1.0."]}, "notes": ["The dispersion term of r²SCAN+D4 can change abruptly with an atom's number of neighbours. As we scaled measured crystals' cells, this put steps of up to 13 meV per atom in the energies of some with Tl. We didn't check this crystal or its elements' references for such a step. One could make its cell and energy wrong."], "structure": {"cell": {"a": 12.92, "b": 7.445, "c": 14.108, "beta": 116.92}, "sites": [["Tl", "8f", 0.1617, 0.089, 0.0461], ["Hg", "4e", 0, 0.138, 0.25], ["Hg", "8f", 0.06, 0.3805, 0.6542], ["Te", "8f", 0.1003, 0.362, 0.4337], ["Te", "8f", 0.1838, 0.0975, 0.7659]], "relaxed_in": "r²SCAN+D4", "starting_structure": "a measured one from the Crystallography Open Database", "before_relaxation": {"space_group": "C2/c", "cell": {"a": 12.648, "b": 7.357, "c": 13.701, "beta": 117.48}, "sites": [["Tl", "8f", 0.1516, 0.0912, 0.0383], ["Hg", "4e", 0, 0.1381, 0.25], ["Hg", "8f", 0.0692, 0.3858, 0.6519], ["Te", "8f", 0.1053, 0.3702, 0.4337], ["Te", "8f", 0.185, 0.0987, 0.7702]]}}, "values": {"volume_Å3_per_atom": 33.61, "density_g_per_cm3": 8.35, "formation_energy_eV_per_atom": -0.255, "band_gap_eV": 1.01, "least_direct_gap_eV": 1.01, "magnetic_order": "none"}, "measured": ["Measured at an unlisted temperature: a = 12.648 Å, b = 7.357 Å, c = 13.701 Å and β = 117.48° (Johnsen et al., Chemistry of Materials, 2011; COD 4000819). The relaxed volume is 7.0% larger. In the measured cell, the relaxed fractional coordinates put every atom within 0.14 Å of its measured place."], "notes_on_the_results": {"notes": ["Relaxed Tl₂Hg₃Te₄: space group C2/c, 18 atoms in the primitive cell, 33.61 Å³ per atom, 8.35 g/cm³", "Neighbours: Tl has 4 Te at 3.29 to 3.64 Å [TlTe₄, all to one side, with angles of 66 to 155°; 2 more Te at 4.07 to 4.09 Å]. Hg1 has 4 Te (2 at 2.85 and 2 at 2.88 Å) [HgTe₄ tetrahedron, angles 105 to 117°]. Hg2 has 4 Te (2 at 2.68, 1 at 3.38 and 1 at 3.39 Å, the nearest two 165° apart) [HgTe₄, with angles of 78 to 165°]. Te1 has 3 Hg (1 at 2.68, 1 at 2.85 and 1 at 3.38 Å, the nearest two 93° apart) and 2 Tl at 3.41 and 3.64 Å. Te2 has 3 Hg (1 at 2.68, 1 at 2.88 and 1 at 3.39 Å, the nearest two 100° apart) and 2 Tl at 3.29 and 3.42 Å. The shortest Hg–Hg distance is 3.67 Å, Tl–Hg 3.68 Å and Tl–Tl 3.92 Å.", "DFT ends in this structure both from the starting structure and from a learned potential's guess.", "Formation energy: −0.255 eV per atom, from hcp Tl (space group P6_3/mmc), solid Hg (space group R-3m) and trigonal Te (space group P3_121).", "Magnetism: no moments survive from a start with parallel spins.", "Band gap (r²SCAN+D4): 1.01 eV, direct, at Γ. Spin–orbit coupling, which is left out, may narrow this gap. In our tests on 202 insulators with thallium, pooled over methods from PBE and r²SCAN to hybrids and G₀W₀, it took 0.15 eV off the gap in the median, and up to 1.0."]}, "run_times": {"this_calculation": ["r²SCAN+D4 single point, 2 runs (18 atoms, 15 k-points, spin-polarised): 20 to 22 s each on 4 vCPUs (AMD EPYC).", "r²SCAN+D4 relaxation, 4 runs (18 atoms): from 9 s (15 k-points, 4 steps) to 26 s (60 k-points, 2 steps) on 16 vCPUs, summing to 63 s.", "r²SCAN+D4 single point with band energies (18 atoms, 15 k-points, bands at 54 k-points): 13 s on 16 vCPUs (AMD EPYC).", "r²SCAN+D4 single point with band energies (18 atoms, 15 k-points, bands at 5 k-points): 11 s on 4 vCPUs (AMD EPYC).", "Together these used 24 vCPU-minutes."]}}